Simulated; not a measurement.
{"formula": "MnAu4In", "space_group": "P4/mmm", "property": "altermagnetism and spin splitting", "method": {"name": "r²SCAN", "program": "dft", "known_error": "Its classing of a given order agreed with a second analysis for all 137 antiferromagnets in our tests, so it is as sure as the calculated order and structure."}, "notes": ["The values leave out spin–orbit coupling.", "The remaining notes are on the crystal's structure and ground state.", "r²SCAN can give a metal moments that are too large, or that the real one lacks, and can choose the wrong order."], "caution": "The crystal's structure or ground state is in some doubt; see the notes after the results.", "structure": {"cell": {"a": 3.541, "c": 8.624}, "sites": [["Mn", "1a", 0, 0, 0], ["Au", "2g", 0, 0, 0.3276], ["Au", "2h", 0.5, 0.5, 0.1584], ["In", "1d", 0.5, 0.5, 0.5]], "relaxed_in": "r²SCAN", "starting_structure": "a calculated one from the Alexandria database"}, "values": {"is_altermagnet": false, "largest_spin_moment_within_a_sphere_μB": 4.27}, "ground_state": {"method": "r²SCAN", "program": "dft", "energy_above_hull_meV_per_atom": 38, "magnetic_order": "antiferromagnetic"}, "notes_on_the_results": {"notes": ["In the calculated order, spins are parallel out to 7.92 Å, and opposed in all of the Mn–Mn pairs at 8.62 Å and in all at 9.32 Å. The real crystal's pattern can be another.", "It isn't an altermagnet, since a translation takes one spin's atoms to the other's, which makes the two spins' bands the same at every k-point. None of the orders that were searched is one.", "The remaining notes are on the crystal's structure and ground state.", "Against the structure on which the magnetic orders were first compared, the lowest one's relaxation strains the crystal by up to 2.4%."]}}